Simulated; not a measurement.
{"formula": "TaRhPt4", "space_group": "C2/m", "property": "electric field gradients and quadrupole couplings", "method": {"name": "r²SCAN", "program": "dft", "known_error": "These runs use's own PAW data, which differ from the ground state's."}, "notes": ["The gradients are for atoms at rest. Vzz is the tensor's principal value of largest size. A coupling is the size of eQVzz/h, for the isotope's tabulated quadrupole moment Q (Stone, IAEA, INDC(NDS)-0833, 2021). A site's number counts its element's sites in the structure's order.", "Spin–orbit coupling is left out, which can move the gradients at and beside Ta and Pt. In our tests it moved some heavy elements' by next to nothing, and Bi's in Bi₂Se₃ by over half."], "caution": "Some of these results are doubtful; see the notes after them.", "values": {"sites": {"Ta": {"Vzz_1e21_V_per_m2": 8.14, "asymmetry": 0.57, "isotope": "181Ta", "quadrupole_coupling_size_MHz": 624, "highest_NQR_line_MHz": 129}, "Rh": {"Vzz_1e21_V_per_m2": 2.67, "asymmetry": 0.4}, "Pt1": {"Vzz_1e21_V_per_m2": -3.03, "asymmetry": 0.72, "Vzz_axis": "at 90° to its shortest bond (to Pt)"}, "Pt2": {"Vzz_1e21_V_per_m2": 1.61, "asymmetry": 0.08, "Vzz_axis": "at 90° to its shortest bond (to Pt)"}}}, "structure": {"cell": {"a": 4.832, "b": 8.393, "c": 4.795, "beta": 109.83}, "sites": [["Ta", "2a", 0, 0, 0], ["Rh", "2d", 0, 0.5, 0.5], ["Pt", "4g", 0, 0.3359, 0], ["Pt", "4h", 0, 0.1644, 0.5]], "relaxed_in": "r²SCAN", "starting_structure": "a calculated one from the Alexandria database"}, "ground_state": {"method": "r²SCAN", "program": "dft", "energy_above_hull_meV_per_atom": 43, "magnetic_order": "none"}, "notes_on_the_results": {"notes": ["At Pt2, a coarser mesh of k-points changes the gradient by 12%.", "By Löwdin's projections in the DFT code, Pt1's d orbitals hold 8.95 electrons, and dxy + dx²−y² − (dxz + dyz)/2 − dz² is 0.00, with z along the axis of Vzz; Pt2's d orbitals hold 8.91 electrons, and dxy + dx²−y² − (dxz + dyz)/2 − dz² is +0.01, with z along the axis of Vzz. These counts move charge from anions to cations, so they compare only between sites with like neighbours, and to about 0.03 electron. A positive imbalance makes Vzz more positive, but uneven p orbitals, which aren't counted, often outweigh it.", "The gradient at Pt1 and Pt2 is what is left of large parts that cancel.", "At Ta and Rh, a coarser mesh of k-points may change the gradient by up to a quarter, or by 0.04 × 10²¹ V/m² where it is small.", "We haven't compared a gradient at Pt1 and Pt2 with measurement, so the known error doesn't cover it."]}, "run_times": {"this_property": ["r²SCAN single point with electric field gradients (6 atoms, 4,500 k-points): 84 s on 16 vCPUs (Intel Xeon).", "r²SCAN single point with electric field gradients on a coarser k-mesh as a check (6 atoms, 13×13×13 k-mesh): 95 s on 4 vCPUs (Intel Xeon).", "r²SCAN single point (6 atoms, 972 k-points): 55 s on 4 vCPUs (Intel Xeon).", "Together these used 32 vCPU-minutes."]}}